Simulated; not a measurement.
{"formula": "CaLa4Sb5", "space_group": "Immm", "property": "optical response and colour of a metal", "method": {"name": "r²SCAN+rVV10", "program": "dft", "known_error": "In our tests on 21 metals, its reflectance near 633 nm missed the measured one by 4 percentage points in the median, but by 19 to 28 in copper, TiN and AuAl₂, and in an earlier test by 38 in VN."}, "notes": ["The spectrum is that of independent particles, without local fields or spin–orbit coupling. The free electrons' damping isn't calculated, but taken as 0.1 eV. The transitions between bands are smeared by 0.1 eV, and their lifetimes, which would smooth peaks and dips, are left out.", "A reflectance is a flat surface's at normal incidence, and the colour is that of its mirror reflection in daylight. They and ε are means over polarisations. The film is free-standing and has that mean ε, and the sunlight is AM1.5G. The sphere is far smaller than the wavelength, and a value for a range is a mean over photon energy. The dip is the lowest clear local minimum from 390 to 750 nm, and its place is only rough.", "r²SCAN+rVV10 misplaces the f levels of La, so the transitions from or to them are unreliable.", "The lowest plasmon is taken as the first energy at which ε₁ rises through zero with an ε₂ under 2, or under 5 if that zero is sharp. The strongest peak of energy loss can lie far higher. Over 8 eV ε₁ often grazes zero, so the plasmon can be many eV wide, and another zero could have counted. Its energy hasn't been tested against measurement."], "structure": {"cell": {"a": 4.61, "b": 6.501, "c": 22.981}, "sites": [["Ca", "2a", 0, 0, 0], ["La", "4i", 0, 0, 0.1984], ["La", "4i", 0, 0, 0.4017], ["Sb", "2d", 0.5, 0, 0.5], ["Sb", "4j", 0.5, 0, 0.1002], ["Sb", "4j", 0.5, 0, 0.3003]], "relaxed_in": "r²SCAN+rVV10", "starting_structure": "a calculated one from the Alexandria database"}, "values": {"unscreened_plasma_energy_of_free_electrons_eV": 2.21, "least_unscreened_plasma_energy_over_polarisations_eV": 1.84, "polarisation_of_plasmon_and_onset": "along b", "lowest_plasmon_eV": 9.64, "interband_onset_eV": null, "reflectance_percent": {"450 nm": 35, "550 nm": 30, "633 nm": 30, "650 nm": 30}, "permittivity_at_633_nm": {"ε1": 5.9, "ε2": 7.3}, "dip_in_reflectance": {"wavelength_nm": 540, "reflectance_percent": 30}, "interband_ε2": {"0.5 eV": 20, "0.75 eV": 11, "1 eV": 11, "1.25 eV": 9.9, "1.5 eV": 8.7, "2 eV": 7.2, "3 eV": 10, "5 eV": 9.3}, "colour_CIELAB": {"L*": 62, "a*": 3, "b*": -6, "C*": 7}, "sunlight_absorbed_by_an_opaque_piece_percent": 64, "daylight_through_a_10_nm_film_percent": 50, "width_of_hyperbolic_range_eV": 0.0, "absorption_of_a_small_sphere_in_water_um2_per_um3": {"400 to 700 nm": 12, "700 to 1350 nm": 8.7}, "mean_interband_ε2_from_800_to_2500_nm": 11}, "ground_state": {"method": "r²SCAN+rVV10", "program": "dft", "energy_above_hull_meV_per_atom": 54, "magnetic_order": "none"}, "notes_on_the_results": {"notes": ["The free electrons' plasma energy is 2.21 eV (2.3 along a, 2.4 along b and 1.8 along c). The plasmon is given for light polarised along b, where the crystal conducts best. That polarisation's ε₁ first rises through zero at 0.64 eV, but with an ε₂ of 10 that is too damped to count as a plasmon. The lowest zero that is sharp, or has little loss, is the plasmon at 9.64 eV.", "Up to 8 eV, the mean ε₂ of the transitions between bands has local peaks of 10 at 3.0 eV and 9.4 at 4.9 eV. For light polarised along b, the ε₂ of the transitions between bands is already over 1 at 0.3 eV, the lowest energy that is looked at, so no onset is given. A clear window, in which it stays under 1 just above the plasmon, is looked for only where the plasmon lies under 5 eV.", "At 633 nm, depending on the polarisation, it reflects 32% along a, 30% along b and 30% along c, a contrast of 2 points.", "The absorption of a small sphere of it in water has no strong, clear peak between 0.5 and 5 eV, but rises to 47 μm² per μm³ by 5 eV. The sphere's plasmon needs ε₁ near −3.5 and a small ε₂.", "From 0.64 eV to 0.81 eV, ε₁ is negative for one polarisation and positive for another, and that is the widest of several such stretches. But to count as hyperbolic it has to be larger in size than ε₂ in both, and no such range is 0.05 eV wide. Within that stretch it comes nearest at 0.73 eV, where ε is −2.8 + 13i along a, 3.8 + 11i along b and −4.2 + 13i along c.", "The remaining notes are on the crystal's structure and ground state.", "Spin–orbit coupling takes the ground state's density of states at the Fermi level from 0.49 to 0.39 per eV per atom."]}, "run_times": {"this_property": ["r²SCAN+rVV10 single point with independent-particle optics (10 atoms, 240 k-points, 120-point k-mesh for the optics, 210 bands, k·p interpolation between the k-points): 46 s on 16 vCPUs (AMD EPYC)."]}}